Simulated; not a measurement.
{"formula": "NaNb3O8", "space_group": "Ibam", "property": "relaxed structure and formation energy", "method": {"name": "r²SCAN", "program": "dft", "known_error": "On oxides and halides in our tests, it missed measured formation enthalpies by 0.07 eV per atom and volumes by 1% on average. Its competing phases and elements may have used any of our builds. Put on one zero, their energies agreed within 0.13 meV per atom in nine of ten, but about one magnetic run in fifty ended in another state."}, "notes": ["A learned potential took the relaxation's first steps, and DFT finished it. No distortion of lower symmetry was looked for, except any that an order of spins or orbitals brings, so the crystal may be unstable against one.", "The hull is built from a list of measured and predicted phases of these elements, in the same method. Most of those were relaxed by a learned potential and then loosely by DFT, which in a few left the potential's cell as it was.", "In our tests the cohesive energies of 22 transition metals missed by 0.4 eV per atom on average, and a compound carries its elements' errors in proportion.", "A label such as Nb1 counts that element's sites, in the structure's order.", "The formation energy is relative to bcc Na, bcc Nb and O₂ molecules.", "A real form can lie above another if it is made at high pressure or temperature. DFT can also misrank two forms, as r²SCAN puts rutile above anatase, and hcp Co above bcc.", "The gap in r²SCAN is typically 20 to 30% too narrow, by our tests."], "caution": "Some of these results are doubtful; see the notes after them.", "values": {"formation_energy_eV_per_atom": -2.834, "energy_above_hull_meV_per_atom": 13, "cohesive_energy_eV_per_atom": 6.43, "band_gap_eV": 2.77, "gap_is_direct": false, "least_direct_gap_eV": 2.83, "density_g_per_cm3": 5.33, "volume_Å3_per_atom": 11.15, "magnetic_order": "none", "dimensions_of_bonding": 3, "is_polar": false, "nearest_neighbours_Å": {"Nb–O": 1.83, "Na–O": 2.46}, "neighbours": {"Na": "8 O (4 at 2.46 and 4 at 2.65 Å) [distorted NaO₈ cube]", "Nb1": "8 O (4 at 2.07 and 4 at 2.09 Å)", "Nb2": "7 O (4 at 1.83 to 1.96 and 3 at 2.23 to 2.39 Å) [1 more O at 3.19 Å]", "O1": "2 Nb at 1.83 and 2.23 Å (130° apart) and 2 Na at 2.46 Å", "O2": "3 Nb (1 at 1.96 and 2 at 2.09 Å)", "O3": "3 Nb (1 at 1.94, 1 at 2.07 and 1 at 2.39 Å, the nearest two 135° apart) and 1 Na at 2.65 Å"}, "shortest_distances_of_other_pairs_Å": {"Na–Nb": 3.52, "Nb–Nb": 3.54, "Na–Na": 3.54}, "lowest_mixture_of_other_formulas": [{"formula": "Na2Nb4O11", "space_group": "Cc", "share_of_atoms": 0.708, "formation_energy_eV_per_atom": -2.81, "structure_is_from": "the Materials Project"}, {"formula": "Nb2O5", "space_group": "C2/c", "share_of_atoms": 0.292, "formation_energy_eV_per_atom": -2.889, "structure_is_from": "the Materials Project"}], "energy_above_that_mixture_meV_per_atom": -1}, "measured": ["Measured at an unlisted temperature: a = 7.324 Å, b = 10.310 Å and c = 7.043 Å (Range et al., Angewandte Chemie, 1988; COD 9012849). The relaxed volume is 0.6% larger. In the measured cell, the relaxed fractional coordinates put every atom within 0.04 Å of its measured place.", "Measured: volume 11.08 Å³/atom (diffraction)."], "structure": {"cell": {"a": 7.35, "b": 10.272, "c": 7.089}, "sites": [["Na", "4a", 0, 0, 0.25], ["Nb", "4b", 0.5, 0, 0.25], ["Nb", "8j", 0.2467, 0.2371, 0], ["O", "8j", 0.0183, 0.1653, 0], ["O", "8j", 0.1038, 0.5789, 0], ["O", "16k", 0.1992, 0.3619, 0.1995]], "relaxed_in": "r²SCAN", "before_relaxation": {"source": "a measured one from the Crystallography Open Database", "space_group": "Ibam", "cell": {"a": 7.324, "b": 10.31, "c": 7.043}, "sites": [["Na", "4a", 0, 0, 0.25], ["Nb", "4b", 0.5, 0, 0.25], ["Nb", "8j", 0.2476, 0.2357, 0], ["O", "8j", 0.0167, 0.167, 0], ["O", "8j", 0.1067, 0.5763, 0], ["O", "16k", 0.1985, 0.3611, 0.2004]]}}, "notes_on_the_results": {"notes": ["Through its 8 O, Na shares edges with 2 Na and 10 Nb. Through its 8 O, Nb1 shares edges with 2 Na and 6 Nb, and corners with 4 Nb. Through its 7 O, Nb2 shares edges with 4 Na and 4 Nb, and corners with 4 Nb.", "The crystal lies 13 meV per atom above another structure of this formula, one built by analogy with a form of LiNb₃O₈, in space group P2_1/c. That structure has a formation energy of −2.847 eV per atom and 12.2 Å³ per atom, and is listed with 48 atoms in its primitive cell. On its own mesh of k-points, that structure's gap is 3.6 eV in r²SCAN.", "The relaxed crystal is itself among the listed phases, one from the Materials Project, and the Materials Project or the COD lists a sample in its space group.", "No moments survive from a start with parallel spins.", "The band gap is indirect, from a point near k = (0, 0.44, 0) to a point near k = (0, 1, 0.17). The least direct gap lies at the zone-boundary point k = (0, 1, 0). Here k is in the reciprocal axes of the conventional cell."]}, "run_times": {"relaxation_and_ground_state": ["The learned potential PET-MAD, first guess at the structure, which DFT may not use (24 atoms): 10 s on 4 vCPUs (AMD EPYC).", "r²SCAN single point, 2 runs (24 atoms): 17 s (45 k-points, spin-polarised) and 18 s (144 k-points) on 4 vCPUs (Intel Xeon).", "r²SCAN relaxation (24 atoms, 45 k-points, 5 steps): 15 s on 4 vCPUs (Intel Xeon 6975P-C).", "r²SCAN single point with band energies, 2 runs (24 atoms, 45 k-points): 22 s (bands at 25 k-points) and 23 s (bands at 55 k-points) on 4 vCPUs (Intel Xeon).", "Together these used 7.0 vCPU-minutes."]}}